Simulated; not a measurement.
{"material": "amorphous SiO₂/largely crystalline HfO₂ with an oxide layer of 50% Dy and 50% In, at 3.6×10¹⁴ cations/cm²", "family": "thinner and thicker dipole layers between amorphous silica and largely crystalline hafnia", "design": {"dopant": "Dy", "codopant": "In", "share": 50, "cations": 4}, "added_cations_1e14_per_cm2": {"Dy": 1.81, "In": 1.81}, "method": "Learned potentials made this structure. NEP89 quenched the two films, and PET-MAD relaxed them, and then, with every mass set to 25 u, melted the middle of the stack at 5000 K, held it at 3200 K for 4.5 ps, cooled it to 1400 K in 9 ps and then to 100 K, and relaxed it. r²SCAN in our DFT code at 500 eV (PAW, Γ point, dipole correction) then relaxed it for up to 12 steps, towards 0.12 eV/Å. Atoms tagged 0 stayed where the potentials put them, and those tagged 2 moved as one body. The undoped stacks' and crystalline oxides' values were calculated beforehand in our DFT code, with the same PAW files. A threshold shift is the vacuum step of a blank, which is the same stack with a layer of HfO₂, less this stack's. The learned potential is poor for open 4f shells, so it melted Y in place of Dy, and only the DFT relaxation tells the two apart. There Dy is trivalent, with its 4f electrons held in the core, so their levels are left out of the gap. The blank's layer has as many cations as this one. What HSE06 adds to the blank is taken from a blank with eight. No cell was tested for whether bonds still join the silica to the hafnia.", "check_against_measurements": "At this dose the method failed its check. With La, Al and Y, mean shifts from the blank were 0.165 V off, where predicting no shift gives 0.166, though the three came out in the measured order. From the stack with no layer, which wasn't the check's zero, they were 0.05 V off. The measured values were interpolated or scaled from other doses, and the other elements and quantities are unchecked at this one. Measured with Dy alone, in other stacks: about −0.25 V from a 1 nm cap, of which an unknown share reached the interface (Van Elshocht et al., Journal of Vacuum Science and Technology B 27, 209, 2009). No measured shift was compared for In.", "limits": "There is no silicon channel, gate metal or fixed charge, and the layer was put at the interface by hand. The potentials have no explicit long-range electrostatics. PET-MAD's energies favour large dipoles more than r²SCAN's do, so it probably exaggerates differences between layers. The slab's free faces can set its gap. The melt's height is fixed by an assumed volume for each oxide, which the added thickness mostly repeats.", "note": "This is one small glass. Its step scatters from glass to glass by 0.6 to 1.2 V, depending on the layer, so only the mean of many is a prediction. A state's shares are as our DFT code divides it among the atoms, and another division would give other shares.", "caution": "Some of these results are doubtful; see the notes after them.", "zero_of_the_shifts": "The blank only adds HfO₂ to HfO₂, which should shift nothing, yet its vacuum step lies 0.21 ± 0.05 V from that of the stack with no layer, for an unknown cause. So the zero of these shifts is unsure by about that much, and those from the blank were mostly more negative than the measured ones. This layer's mean shift is negative from the blank and positive from the stack with no layer, so the calculation doesn't show which way it moves a threshold.", "threshold_shift_of_all_cells_V": {"mean": -0.118, "standard_error": 0.064, "cells": 128, "mean_from_the_stack_with_no_layer": 0.095}, "r2SCAN": {"vacuum_step_hafnia_less_silica_eV": -2.025, "slab_gap_eV": 4.013, "highest_filled_state_shares": {"O": 0.96, "Si": 0.03, "Hf": 0.0, "Dy": 0.0, "In": 0.01}, "lowest_empty_state_shares": {"O": 0.54, "Si": 0.02, "Hf": 0.17, "Dy": 0.03, "In": 0.23}, "threshold_shift_V": 1.361, "largest_force_left_eV_per_angstrom": 0.105, "dopants": {"Dy": {"effective_coordination_number": 4.85, "oxygen_bond_angstrom": 2.233, "share_of_its_oxygens_on_Si": 0.3, "share_of_its_oxygens_on_Hf": 0.8}, "In": {"effective_coordination_number": 4.74, "oxygen_bond_angstrom": 2.128, "share_of_its_oxygens_on_Si": 0.6, "share_of_its_oxygens_on_Hf": 0.6}}, "Si_O_Si_bridges": 43, "oxygens_on_one_Si": 10, "O_O_bonds": 0}, "structure_from_the_learned_potentials": {"cell_angstrom": [10.5, 10.5, 28.0], "elements": "O Si Si O Si Si O O O O O O O O Si Si O Si O O Si O Si O O O O O O O O O Si Si Si Si O Si O O O O O O O O O Si Si Si O O Si O Si Si Si O O Si O Si O O O O O O O O Si O O O O Hf O Hf Hf O O Hf O O Hf O O O O O O O O O Hf O O O O Hf Hf O Hf Hf Hf O O Hf O Hf O O Hf Hf Hf O Hf O Hf Hf O Hf O O O O O O O O O O O O Hf O O Hf O O Hf Hf O O O Dy O O O O Dy In O In", "tags": "0011110101001001111010101000011110000011100111111000010001011110000010012121122121112112222211121212122112222122222112121111111221211112222112121111111111", "positions_angstrom": [[3.792, 8.636, 7.836], [7.759, 6.128, 6.103], [9.772, 1.172, 9.637], [9.424, 7.233, 16.086], [0.072, 8.723, 9.21], [3.3, 9.764, 11.72], [2.529, 9.743, 5.907], [4.107, 5.348, 10.048], [0.84, 8.974, 7.71], [9.648, 7.361, 9.144], [9.82, 1.981, 8.239], [0.315, 0.647, 6.219], [0.486, 1.656, 10.601], [5.934, 2.507, 5.813], [5.158, 8.145, 8.577], [6.206, 10.376, 11.8], [7.808, 3.569, 12.031], [3.248, 0.906, 9.238], [8.102, 1.536, 15.502], [5.305, 6.587, 8.195], [2.366, 3.2, 14.252], [7.894, 6.068, 7.714], [5.095, 6.359, 10.913], [7.062, 10.428, 5.767], [6.418, 3.073, 9.89], [6.581, 5.103, 5.655], [7.075, 1.338, 7.965], [5.059, 8.904, 5.53], [7.426, 7.683, 5.694], [5.13, 7.903, 10.223], [2.859, 8.394, 12.444], [6.193, 0.358, 10.28], [7.347, 4.25, 10.6], [0.003, 4.905, 6.242], [1.467, 10.311, 6.992], [2.9, 5.617, 6.036], [6.392, 8.9, 7.835], [5.436, 4.038, 6.12], [4.588, 6.387, 12.408], [7.624, 9.26, 14.759], [8.489, 1.566, 10.554], [0.161, 3.307, 6.089], [8.515, 2.015, 5.916], [7.355, 6.822, 13.924], [2.054, 0.255, 12.184], [2.956, 2.022, 10.389], [4.689, 10.339, 12.423], [8.275, 2.002, 12.107], [6.104, 1.609, 9.212], [7.073, 1.446, 6.346], [10.377, 5.223, 7.841], [4.625, 1.343, 8.544], [3.629, 8.592, 6.2], [8.684, 4.778, 9.815], [6.535, 8.962, 6.196], [9.963, 1.967, 6.619], [4.356, 5.309, 8.46], [2.002, 2.755, 12.715], [9.2, 5.596, 5.521], [1.806, 1.744, 11.505], [3.423, 10.022, 10.112], [7.835, 8.26, 13.399], [9.659, 10.093, 9.336], [1.372, 5.433, 5.568], [4.016, 4.548, 5.449], [2.956, 5.472, 7.662], [5.168, 4.098, 7.736], [2.117, 0.875, 8.066], [0.946, 8.653, 10.545], [3.246, 7.139, 5.628], [9.157, 5.873, 8.694], [6.946, 1.095, 12.686], [4.272, 7.612, 22.551], [4.248, 7.332, 15.264], [0.774, 10.426, 22.506], [5.894, 0.201, 18.411], [4.224, 9.272, 18.847], [0.774, 3.806, 21.016], [4.274, 9.058, 21.029], [9.296, 4.043, 16.447], [6.026, 5.221, 20.534], [2.605, 5.458, 18.405], [4.419, 6.533, 18.277], [6.886, 9.0, 12.252], [4.273, 3.805, 21.018], [9.293, 8.234, 12.799], [7.635, 1.239, 18.592], [6.026, 10.471, 20.544], [0.773, 5.172, 22.491], [7.771, 10.426, 22.505], [7.776, 5.173, 22.491], [2.524, 5.22, 20.535], [7.048, 6.721, 17.232], [0.973, 2.76, 15.082], [2.528, 0.063, 18.437], [7.771, 2.368, 22.547], [5.863, 9.454, 16.738], [7.771, 7.613, 22.55], [5.82, 1.675, 16.787], [6.022, 6.468, 22.121], [3.992, 8.072, 17.048], [4.271, 2.366, 22.549], [0.774, 9.06, 21.031], [0.625, 3.329, 17.083], [7.816, 2.744, 17.205], [2.524, 2.691, 20.734], [9.524, 7.945, 20.739], [7.773, 9.059, 21.03], [9.522, 10.472, 20.549], [6.106, 5.257, 18.33], [6.022, 7.945, 20.738], [2.523, 10.472, 20.547], [9.523, 6.466, 22.121], [9.522, 1.224, 22.13], [2.523, 6.468, 22.121], [2.019, 7.072, 17.318], [7.886, 8.485, 16.726], [0.773, 2.368, 22.546], [9.417, 0.121, 18.513], [6.023, 1.22, 22.128], [4.214, 1.288, 18.622], [0.709, 8.309, 15.997], [4.341, 4.034, 18.708], [2.554, 4.255, 16.823], [0.94, 4.245, 18.841], [7.582, 3.971, 18.883], [2.086, 1.788, 17.477], [9.522, 2.693, 20.735], [4.277, 10.424, 22.503], [0.541, 9.836, 14.593], [4.274, 5.172, 22.491], [9.892, 1.823, 17.578], [9.61, 9.627, 16.8], [0.747, 9.699, 18.922], [3.194, 6.664, 13.777], [9.524, 5.22, 20.534], [6.021, 2.692, 20.735], [7.772, 3.807, 21.017], [2.524, 7.946, 20.739], [2.533, 9.479, 16.722], [3.918, 2.678, 17.089], [2.523, 1.223, 22.129], [7.782, 9.221, 18.71], [0.773, 7.612, 22.55], [6.538, 5.619, 10.846], [8.004, 5.576, 15.504], [3.618, 2.449, 15.037], [9.543, 1.682, 12.975], [2.648, 4.786, 14.112], [1.352, 7.404, 14.36], [6.302, 0.542, 14.953], [0.698, 8.802, 12.641], [6.441, 4.233, 16.578], [10.049, 1.087, 14.843]]}, "structure_after_r2SCAN": {"cell_angstrom": [10.5, 10.5, 28.0], "elements": "O Si Si O Si Si O O O O O O O O Si Si O Si O O Si O Si O O O O O O O O O Si Si Si Si O Si O O O O O O O O O Si Si Si O O Si O Si Si Si O O Si O Si O O O O O O O O Si O O O O Hf O Hf Hf O O Hf O O Hf O O O O O O O O O Hf O O O O Hf Hf O Hf Hf Hf O O Hf O Hf O O Hf Hf Hf O Hf O Hf Hf O Hf O O O O O O O O O O O O Hf O O Hf O O Hf Hf O O O Dy O O O O Dy In O In", "tags": "0011110101001001111010101000011110000011100111111000010001011110000010012121122121112112222211121212122112222122222112121111111221211112222112121111111111", "positions_angstrom": [[3.792, 8.636, 7.836], [7.759, 6.128, 6.103], [9.738, 1.154, 9.612], [9.266, 7.64, 16.002], [0.048, 8.74, 9.191], [3.335, 9.937, 11.748], [2.529, 9.743, 5.907], [4.097, 5.355, 10.047], [0.84, 8.974, 7.71], [9.66, 7.358, 9.15], [9.82, 1.981, 8.239], [0.315, 0.647, 6.219], [0.471, 1.591, 10.565], [5.934, 2.507, 5.813], [5.158, 8.145, 8.577], [6.207, 10.515, 11.75], [7.786, 3.645, 12.002], [3.238, 0.965, 9.226], [7.911, 1.843, 15.378], [5.305, 6.587, 8.195], [2.2, 3.465, 14.089], [7.894, 6.068, 7.714], [5.054, 6.397, 10.909], [7.062, 10.428, 5.767], [6.397, 3.138, 9.862], [6.581, 5.103, 5.655], [7.075, 1.338, 7.965], [5.059, 8.904, 5.53], [7.426, 7.683, 5.694], [5.096, 7.927, 10.212], [2.87, 8.572, 12.431], [6.164, 0.452, 10.242], [7.316, 4.316, 10.58], [0.003, 4.905, 6.242], [1.467, 10.311, 6.992], [2.9, 5.617, 6.036], [6.392, 8.9, 7.835], [5.436, 4.038, 6.12], [4.511, 6.468, 12.393], [7.394, 9.527, 14.598], [8.474, 1.608, 10.521], [0.161, 3.307, 6.089], [8.515, 2.015, 5.916], [7.284, 7.05, 13.72], [2.114, 0.444, 12.204], [2.922, 2.134, 10.317], [4.723, 10.504, 12.465], [8.279, 2.097, 12.056], [6.091, 1.681, 9.176], [7.073, 1.446, 6.346], [10.377, 5.223, 7.841], [4.625, 1.343, 8.544], [3.629, 8.592, 6.2], [8.672, 4.803, 9.819], [6.535, 8.962, 6.196], [9.963, 1.967, 6.619], [4.356, 5.309, 8.46], [1.88, 2.969, 12.568], [9.2, 5.596, 5.521], [1.775, 1.866, 11.435], [3.44, 10.119, 10.143], [7.767, 8.504, 13.284], [9.593, 10.084, 9.292], [1.372, 5.433, 5.568], [4.016, 4.548, 5.449], [2.956, 5.472, 7.662], [5.168, 4.098, 7.736], [2.117, 0.875, 8.066], [0.919, 8.744, 10.534], [3.246, 7.139, 5.628], [9.157, 5.873, 8.694], [6.94, 1.226, 12.629], [4.105, 8.119, 22.355], [4.163, 7.585, 15.2], [0.607, 10.934, 22.31], [5.731, 0.661, 18.225], [4.076, 9.74, 18.679], [0.607, 4.314, 20.82], [4.107, 9.565, 20.833], [9.136, 4.41, 16.231], [5.859, 5.729, 20.339], [2.446, 5.891, 18.218], [4.256, 6.986, 18.145], [6.889, 9.121, 12.046], [4.106, 4.313, 20.823], [9.275, 8.569, 12.85], [7.476, 1.693, 18.425], [5.859, 10.978, 20.349], [0.606, 5.679, 22.295], [7.604, 10.933, 22.31], [7.609, 5.68, 22.296], [2.357, 5.727, 20.34], [6.876, 7.158, 17.086], [0.822, 3.068, 14.937], [2.368, 0.502, 18.24], [7.604, 2.875, 22.351], [5.69, 9.876, 16.566], [7.604, 8.12, 22.354], [5.658, 2.101, 16.613], [5.856, 6.975, 21.925], [3.884, 8.502, 16.894], [4.105, 2.873, 22.354], [0.607, 9.567, 20.836], [0.471, 3.752, 16.886], [7.631, 3.156, 17.012], [2.357, 3.199, 20.538], [9.357, 8.452, 20.544], [7.606, 9.566, 20.834], [9.355, 10.979, 20.354], [5.927, 5.694, 18.15], [5.856, 8.452, 20.542], [2.356, 10.98, 20.351], [9.356, 6.974, 21.926], [9.355, 1.732, 21.934], [2.356, 6.975, 21.925], [1.869, 7.517, 17.188], [7.734, 8.9, 16.566], [0.606, 2.875, 22.35], [9.251, 0.564, 18.321], [5.856, 1.728, 21.932], [4.051, 1.74, 18.435], [0.587, 8.658, 15.864], [4.171, 4.483, 18.532], [2.405, 4.69, 16.63], [0.773, 4.699, 18.639], [7.424, 4.429, 18.684], [1.92, 2.232, 17.319], [9.356, 3.2, 20.54], [4.11, 10.931, 22.307], [0.529, 10.162, 14.487], [4.108, 5.679, 22.296], [9.74, 2.248, 17.399], [9.443, 10.096, 16.571], [0.578, 10.143, 18.718], [3.115, 6.893, 13.716], [9.357, 5.727, 20.338], [5.855, 3.2, 20.539], [7.605, 4.314, 20.821], [2.357, 8.453, 20.543], [2.427, 9.892, 16.556], [3.764, 3.112, 16.912], [2.356, 1.73, 21.933], [7.622, 9.685, 18.524], [0.606, 8.12, 22.354], [6.506, 5.673, 10.856], [7.861, 5.974, 15.408], [3.47, 2.759, 14.885], [9.547, 1.789, 12.918], [2.453, 5.046, 13.946], [1.267, 7.678, 14.302], [6.086, 0.884, 14.793], [0.679, 9.071, 12.585], [6.25, 4.653, 16.41], [9.899, 1.324, 14.849]]}, "notes_on_the_results": {"known_limit": "Where our DFT code holds a lanthanide's 4f shell in the core, it uses pslibrary's PAW files with an added f projector. That projector was set by agreement with VASP, so a repeat in VASP isn't wholly independent. "}, "run_times": ["melt and quench of 2 cells with the learned potential PET-MAD, 64 runs (154 atoms): 1,740 to 5,097 s each on 4 vCPUs (AMD EPYC, Intel Xeon).", "r²SCAN relaxation in our DFT code, 128 runs (154 atoms): 79 to 1,364 s each on 16 vCPUs (AMD EPYC, Intel Xeon).", "HSE06 single point in our DFT code, 4 runs (154 atoms): 399 to 471 s each on 16 vCPUs (AMD EPYC)."]}